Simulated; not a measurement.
{"formula": "MnPt3O8", "space_group": "R-3m", "property": "lattice thermal conductivity", "of": {"temperature_K": 300}, "method": {"name": "the phonons' Boltzmann equation with three-phonon, four-phonon and isotope scattering but none by spins, and wave-like tunnelling between branches, on forces from r²SCAN+rVV10", "program": "The DFT code, phono3py 4.13 and FourPhonon 1.3, with our own scripts for the force constants", "known_error": "In our test of r²SCAN+rVV10 near 300 K on 14 crystals of layers or chains, and none of molecules, it was typically a factor of 1.4 from the measured value, and mostly too high. None of those was a metal or a magnet, or held hydrogen."}, "notes": ["The conductivity is a mean over directions, for the perfect lattice as it is at 0 K, whether or not that survives to this temperature.", "The force constants were fitted to the forces in 46 randomly displaced supercells, with Born charges found by perturbation theory with PBEsol+U, on the crystal as relaxed in that, with a U of 3.9 eV on Mn.", "Across weak bonds the value is the least sure: in three layered crystals, other random supercells moved it by 11 to 24%, and the ratio of the best direction to the worst by up to 37%.", "The strongest bonds set the cubic forces' share, which says little of a loosely held atom.", "The carriers' medians are weighted by the heat that each mode carries, and that of the free path needn't be the product of the other two. These medians follow whichever modes still carry the heat, so more scattering can raise them.", "The carriers' speed along a direction is only its part that way, and the figures that name no direction are of the mean.", "Branches are counted from the lowest at each wavevector.", "The phonons' mesh has 729 wavevectors, and a listed mode's share of the heat is that of all its equivalent wavevectors together. The modes nearest Γ also stand for the longer waves that the mesh misses, so their shares, and those of the lowest frequencies, depend on the mesh.", "The grains' walls are taken to scatter every phonon. The values by axis within one grain include tunnelling.", "The crystal is taken as perfectly ordered, and any mixing of its elements on one kind of site, as in a solid solution, would usually lower the conductivity, and greatly if their masses differ widely.", "An element's sites are numbered in the order in which the structure lists them.", "The heat capacity and the diffusivity too are the vibrations' alone.", "Wavevectors q are in the reciprocal axes of the conventional cell.", "The values leave out spin–orbit coupling.", "The remaining notes are on the crystal's structure and ground state.", "A non-collinear magnetic order, of which none was calculated, may be lower.", "Without a U, the gap in r²SCAN+rVV10 of a compound with moments on an open d shell can be several times too narrow.", "r²SCAN+rVV10 can choose the wrong magnetic order, or give one to a crystal that really has none."], "values": {"conductivity_W_per_m_K": 89, "conductivity_by_axis_W_per_m_K": {"a": 130, "b": 130, "c": 5.2}, "isotopically_pure_conductivity_W_per_m_K": 90, "conductivity_in_100_nm_grains_W_per_m_K": 32, "conductivity_by_axis_within_one_100_nm_grain_W_per_m_K": {"a": 46, "b": 46, "c": 2.2}, "frequency_below_which_heat_is_carried_in_100_nm_grains_cm-1": {"50%": 114, "90%": 226}, "percent_of_heat_by_the_lowest_three_branches_in_100_nm_grains": 53, "lattice_thermal_diffusivity_mm2_per_s": 35, "isochoric_heat_capacity_MJ_per_m3_K": 2.53, "heat_carriers": {"median_free_path_nm": 190, "median_speed_km_per_s": 3.5, "median_lifetime_ps": 43, "percent_of_heat_capacity_that_carries_half_the_heat": 3.5}, "heat_carriers_along_the_best_direction": {"median_speed_km_per_s": 2.9, "median_lifetime_ps": 43, "percent_of_heat_capacity_that_carries_half_the_heat": 2.2}, "heat_carriers_along_the_worst_direction": {"median_speed_km_per_s": 1.1, "median_lifetime_ps": 58, "percent_of_heat_capacity_that_carries_half_the_heat": 0.5}, "frequency_below_which_heat_is_carried_cm-1": {"50%": 85, "90%": 176}, "percent_of_heat_by_frequency_cm-1": {"0 to 50": 22, "50 to 75": 19, "75 to 100": 21, "100 to 125": 14, "125 to 150": 9, "150 to 175": 5, "175 to 200": 4, "200 to 225": 2, "over 225": 4}, "percent_of_heat_by_branch": {"1": 14, "2": 27, "3": 31, "4": 9, "5": 5, "6": 2, "7 to 36": 12}, "modes_that_carry_the_most_heat": [{"branch": 3, "at": "q = (1/9, 0, 0)", "equivalent_wavevectors": 6, "frequency_cm-1": 43, "speed_km_per_s": 6.2, "lifetime_ps": 180, "percent_of_heat": 3.0}, {"branch": 3, "at": "q = (1/9, 0, 1/3)", "equivalent_wavevectors": 6, "frequency_cm-1": 46, "speed_km_per_s": 5.8, "lifetime_ps": 150, "percent_of_heat": 2.4}, {"branch": 2, "at": "q = (1/9, 0, 0)", "equivalent_wavevectors": 6, "frequency_cm-1": 26, "speed_km_per_s": 3.8, "lifetime_ps": 380, "percent_of_heat": 2.4}, {"branch": 3, "at": "q = (1/9, 1/9, 1/3)", "equivalent_wavevectors": 12, "frequency_cm-1": 76, "speed_km_per_s": 6.0, "lifetime_ps": 78, "percent_of_heat": 2.1}, {"branch": 3, "at": "q = (0, 1/9, 1/3)", "equivalent_wavevectors": 6, "frequency_cm-1": 45, "speed_km_per_s": 5.8, "lifetime_ps": 120, "percent_of_heat": 2.0}, {"branch": 2, "at": "q = (0, 1/9, 1/3)", "equivalent_wavevectors": 6, "frequency_cm-1": 29, "speed_km_per_s": 3.5, "lifetime_ps": 230, "percent_of_heat": 1.5}, {"branch": 3, "at": "q = (1/9, 1/9, 2/3)", "equivalent_wavevectors": 12, "frequency_cm-1": 78, "speed_km_per_s": 5.6, "lifetime_ps": 54, "percent_of_heat": 1.3}, {"branch": 2, "at": "q = (1/9, 0, 1/3)", "equivalent_wavevectors": 6, "frequency_cm-1": 28, "speed_km_per_s": 3.5, "lifetime_ps": 190, "percent_of_heat": 1.3}], "heat_capacity_weighted_anharmonic_linewidth_percent_of_frequency": 0.25, "cubic_forces_at_classical_thermal_displacements_percent_of_harmonic": 12, "four_phonon_percent_of_heat_carrying_phonons_scattering": 3, "tunnelling_percent_of_conductivity": 0}, "structure": {"cell": {"a": 6.107, "c": 12.782}, "sites": [["Mn", "3a", 0, 0, 0], ["Pt", "9e", 0.5, 0, 0], ["O", "6c", 0, 0, 0.2579], ["O", "18h", 0.16, 0.84, 0.0729]], "relaxed_in": "r²SCAN+rVV10", "starting_structure": "a calculated one from the Alexandria database"}, "ground_state": {"method": "r²SCAN+rVV10", "program": "dft", "energy_above_hull_meV_per_atom": 108, "magnetic_order": "antiferromagnetic"}, "notes_on_the_results": {"notes": ["The forces are those of the antiferromagnetic state that was calculated, at 0 K. Its spins then have less symmetry than the crystal, so the fit averages the force constants over their domains, and misses the harmonic forces by 1.1%. Heat that the spins carry is left out, and so is their scattering of phonons. That scattering would lower the lattice's part, above all where the spins are disordered. In our test at 300 K, MnF₂, MnO and MnTe, and NiO and Fe₂O₃ with a U, came out at 0.7 to 1.4 times their measured conductivities, but Cr₂O₃ at 3.4 times.", "The conductivity would be 4% higher without four-phonon scattering, and 16% lower in the relaxation-time approximation.", "Our own correction for the longest sound waves, which phono3py's mesh samples poorly, gives 6% of the conductivity.", "By the fitted force constants, the lowest optical mode at Γ is 137 cm⁻¹, moving the atoms mostly along c, with 91% of its kinetic energy on Pt; and the lowest mode of the waves that double the cell, at q = (0, 0, 3/2), is 34 cm⁻¹, moving the atoms mostly perpendicular to c, with 77% of its kinetic energy on Pt and 16% on O (12% on O2). Under 40 cm⁻¹ the fit can be off by tens of cm⁻¹, and can hide a weak instability. A mode can be low because its atoms are heavy, so these shares needn't show which atom is held most loosely.", "A separate calculation of its harmonic spectrum, by frozen waves, found no imaginary mode at its own wavevectors."]}, "run_times": {"this_property": ["Drawing of randomly displaced supercells: 2 s on 4 vCPUs (AMD EPYC).", "r²SCAN+rVV10 single point, 50 runs (spin-polarised): from 25 s (72 atoms, 2×2×2 k-mesh) to 2.7 min (120 atoms, 18 k-points) on 16 vCPUs, summing to 45 min.", "PBEsol+U single point (24 atoms, 32 k-points, spin-polarised): 22 s on 4 vCPUs (AMD EPYC).", "PBEsol+U single point (24 atoms, 192 k-points, spin-polarised): 25 s on 16 vCPUs (AMD EPYC).", "PBEsol+U relaxation, 3 runs (24 atoms, spin-polarised): from 17 s (60 k-points, 2 steps) to 23 s (32 k-points, 9 steps) on 16 vCPUs (AMD EPYC), summing to 60 s.", "PBEsol+U single point with band energies, 3 runs (24 atoms, 147 k-points, spin-polarised): from 13 s (bands at 34 k-points) to 49 s (bands at 151 k-points) on 16 vCPUs (AMD EPYC), summing to 84 s.", "PBEsol+U DFPT permittivity and Born charges with their ground state (24 atoms, 75 k-points, further k-points of its own for the field's response, spin-polarised): 2.0 min on 16 vCPUs (AMD EPYC).", "phono3py and FourPhonon, phonon Boltzmann transport with three-phonon scattering and randomly sampled four-phonon processes, after a fit of force constants to given forces (12 atoms, 729 three-phonon q-points): 3.7 min on 16 vCPUs (AMD EPYC).", "Together these used 14 vCPU-hours."]}}